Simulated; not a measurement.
{"formula": "CaZn2P2", "space_group": "P-3m1", "property": "relaxed structure and ground state", "method": {"name": "r²SCAN0", "program": "dft", "in_general": "The crystal is relaxed with density functional theory in a plane-wave PAW code, using r²SCAN0, a hybrid of r²SCAN with a quarter of exact exchange, with spin. DFT starts from a learned potential's guess (PET-MAD or PET-OMat) where that lies near the starting structure, and from the starting structure too where the guess goes far. A few collinear magnetic orders are tried wherever a moment survives, and the relaxation keeps the starting symmetry unless such an order lowers it. All this is at 0 K, for perfectly ordered crystals, without zero-point energy, spin–orbit coupling, a Hubbard U or long-range dispersion forces. Here r²SCAN relaxes each crystal first and searches its magnetic orders. r²SCAN0 then relaxes it again on a coarser k-mesh, and its energy is corrected to the usual mesh by the change that r²SCAN shows between the two. In HSE06, where we tested it, that leaves an error of about 2 meV per atom in an insulator, and up to 20 in a metal. Where both functionals give a crystal no moments and a gap of over 0.15 eV, and r²SCAN shows that the coarser mesh displaces its structure, that is corrected in the same way.", "caveats": ["r²SCAN0 is meant for wide gaps. In our tests, those that it put under 5 eV were 0.8 eV too wide on average."]}, "values": {"volume_Å3_per_atom": 19.1, "density_g_per_cm3": 4.05, "formation_energy_eV_per_atom": -0.902, "band_gap_eV": 2.35, "least_direct_gap_eV": 2.78, "magnetic_order": "none"}, "structure": {"cell": {"a": 4.022, "c": 6.815}, "sites": [["Ca", "1a", 0, 0, 0], ["Zn", "2d", "1/3", "2/3", 0.3676], ["P", "2d", "1/3", "2/3", 0.737]], "relaxed_in": "r²SCAN0", "starting_structure": "a measured one from the Crystallography Open Database", "before_relaxation": {"space_group": "P-3m1", "cell": {"a": 4.038, "c": 6.836}, "sites": [["Ca", "1a", 0, 0, 0], ["Zn", "2d", "1/3", "2/3", 0.3682], ["P", "2d", "1/3", "2/3", 0.7394]]}}, "measured": ["Measured at an unlisted temperature: a = 4.038 Å and c = 6.836 Å (Zeitschrift für Naturforschung B 32, 753, 1977; COD 7221217). The relaxed volume is 1.1% smaller. In the measured cell, the relaxed fractional coordinates put every atom within 0.02 Å of its measured place."], "notes_on_the_results": {"notes": ["Relaxed CaZn₂P₂: space group P-3m1, 5 atoms in the primitive cell, 19.10 Å³ per atom, 4.05 g/cm³", "Neighbours: Ca has 6 P at 2.93 Å [CaP₆ octahedron, angles 87 to 93°]. Zn has 4 P (3 at 2.43 and 1 at 2.52 Å) and 3 Zn at 2.94 Å [ZnP₄ tetrahedron]. P has 4 Zn (3 at 2.43 and 1 at 2.52 Å) and 3 Ca at 2.93 Å. The shortest Ca–Zn distance is 3.42 Å.", "Formation energy: −0.902 eV per atom, from fcc Ca (space group Fm-3m), hcp Zn (space group P6_3/mmc) and black P (space group Cmce; measured enthalpies usually start from red P or else from white P, which lies higher).", "Magnetism: no moments.", "r²SCAN had relaxed the crystal to 19.00 Å³ per atom.", "Band gap (r²SCAN0): 2.35 eV, indirect, from Γ to M. The least direct gap is 2.78 eV, at Γ. On this structure r²SCAN's gap is 1.12 eV, and its least direct gap is 1.41 eV. r²SCAN0 is meant for wide gaps. In our tests, those that it put under 5 eV were 0.8 eV too wide on average."]}, "run_times": {"this_calculation": ["r²SCAN single point, 4 runs (5 atoms): from 3 s (75 k-points) to 8 s (144 k-points, spin-polarised) on 4 vCPUs (AMD EPYC), summing to 22 s.", "r²SCAN relaxation (5 atoms, 144 k-points, 4 steps): 7 s on 4 vCPUs (AMD EPYC).", "r²SCAN0 relaxation (5 atoms, 75 k-points, 4 steps): 11 s on 16 vCPUs (AMD EPYC).", "r²SCAN single point with band energies, 2 runs (5 atoms, 144 k-points): 3 s (bands at 11 k-points) and 13 s (bands at 82 k-points) on 4 vCPUs.", "r²SCAN0 single point with band energies (5 atoms, 196 k-points, bands at 2 k-points): 10 s on 16 vCPUs (AMD EPYC).", "Together these used 8.6 vCPU-minutes."]}}